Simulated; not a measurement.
{"formula": "Sm5Pt2O12", "space_group": "C2/m", "property": "magnetic ground state among collinear orders", "method": {"name": "r²SCAN", "program": "our DFT code", "known_error": "On oxides and halides that come out as metals without a U in our tests, it told rightly whether a magnet has a net moment or is an antiferromagnet in 25 of 44, and gave moments to 32 of 38 that have no magnetic order. Its competing phases and elements may have used any of our builds. Put on one zero, their energies agreed within 0.13 meV per atom in nine of ten, but about one magnetic run in fifty ended in another state."}, "notes": ["The moments are spins alone, and a site's is that within a sphere whose radius is about 0.4 of its atom's shortest bond.", "A label such as O1 counts that element's sites, in the structure's order.", "The values with spin–orbit coupling rest on a further run, with no atom moved and the spins started along c. All the others leave it out. That run, and the one without it on the same k-points, are VASP's in r²SCAN, since our DFT code can't add it with our PAW files that hold 4f electrons in the core. VASP's hold them there too.", "Sm is calculated as trivalent, with its 4f electrons held in the core, so their moment and levels are left out. Its PAW file is pslibrary's, regenerated with an added f projector that was set by agreement with VASP.", "Without a U, r²SCAN can turn an insulating oxide or halide with moments into a metal.", "The ground state's values with spin–orbit coupling are our DFT code's without it, plus the changes that VASP finds in r²SCAN, since our DFT code can't add it with our PAW files that hold 4f electrons in the core.", "r²SCAN can give a metal moments that are too large, or that the real one lacks, and can choose the wrong order."], "caution": "Some of these results are doubtful; see the notes after them.", "structure": {"cell": {"a": 12.642, "b": 6.029, "c": 7.363, "beta": 107.06}, "sites": [["Sm", "2a", 0, 0, 0], ["Sm", "4i", 0.3008, 0, 0.1405], ["Sm", "4i", 0.3048, 0, 0.6647], ["Pt", "4h", 0, 0.2475, 0.5], ["O", "4i", 0, 0, 0.3238], ["O", "4i", 0.5, 0, 0.6796], ["O", "8j", 0.152, 0.2488, 0.0742], ["O", "8j", 0.1642, 0.2624, 0.583]], "relaxed_in": "r²SCAN", "starting_structure": "a calculated one from the Alexandria database"}, "values": {"magnetic_order_without_4f_moments": "ferromagnetic", "kind_of_order_is_decided_in_this_method": false, "net_moment_without_4f_moments_μB_per_formula_unit": 1.0, "magnetisation_without_4f_moments_T": 0.043, "site_moments_without_4f_moments_μB": {"Pt": 0.18, "O1": 0.09, "O2": 0.04, "O4": 0.05}, "spin_polarisation_at_fermi_level_percent_without_4f_moments": -93, "whole_band_gap_of_the_insulating_spin_eV": 2.39, "with_spin_orbit": {"sizes_of_spin_moments_without_4f_moments_μB": {"Pt": 0.14}, "net_spin_moment_without_4f_moments_μB_per_formula_unit": 0.76}, "without_it_on_the_same_k_points": {"sizes_of_spin_moments_without_4f_moments_μB": {"Pt": 0.18}, "net_spin_moment_without_4f_moments_μB_per_formula_unit": 1.0}, "list_of_orders": [{"order": "spins opposed in none of the Pt–Pt pairs at 6.32 Å and all at 7.36 Å", "energy_meV_per_magnetic_atom": -0.3}, {"order": "parallel spins", "energy_meV_per_magnetic_atom": 0}, {"order": "spins opposed in all of the Pt–Pt pairs at 6.32 Å and all at 7.36 Å", "energy_meV_per_magnetic_atom": 2.8}, {"order": "spins opposed in all of the Pt–Pt pairs at 6.32 Å and none at 7.36 Å", "energy_meV_per_magnetic_atom": 3.9}]}, "ground_state": {"method": "r²SCAN", "program": "our DFT code", "energy_above_hull_meV_per_atom": 4}, "notes_on_the_results": {"notes": ["By their coarse meshes of k-points, the list's energies can be several meV off.", "The polarisation is averaged over about 0.1 eV, and is negative since it favours the minority spin.", "The magnetic order is undecided, since the lowest states are too close to rank with confidence. One of them has opposed spins and no net moment, and the values are for another.", "This is the lowest state found from 13 collinear starts. The list's distances and energies, per Pt, are from rougher runs with fewer k-points, on the structure relaxed from parallel spins. With the full k-points, and relaxed only where that promised a gain, the best other state lies 0.5 meV per Pt higher. The list leaves out the state without moments, which lies at +16.1.", "It is a half-metal, with its gap in the majority spin. The polarisation's average reaches an edge of that gap, so the polarisation isn't a half-metal's 100% in the other spin, and the crystal may only be near one.", "Spin–orbit coupling takes the ground state's density of states at the Fermi level from 0.29 to 0.39 per eV per atom."]}}